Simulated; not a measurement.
{"formula": "Y3PtAgAuIn3", "space_group": "P-6", "property": "orbital make-up of the electronic states", "method": {"name": "r²SCAN, with Löwdin's projections of the states", "program": "our DFT code", "known_error": "In our tests on 61 crystals, our DFT code and VASP agreed within 0.05 eV on a centre and 1 point on a share nine times in ten, but another choice of orbitals often changes a share by 10 to 60% of itself, and typically moves a centre by 0.1 eV, or by 0.3 for an early metal's d and 0.7 for a metal's p."}, "notes": ["Our DFT code projects the states on free atoms' orbitals, made orthogonal by Löwdin's method, and our own script averages over energy, so counts and shares are approximate.", "A shell's centre is the mean energy of the middle 80% of its filled states, over all its element's atoms, and its marks are the means around their 10% and 90% points. Its count includes its share of the bonds, so a formally empty shell has one too.", "Energies are from the Fermi level, and states are counted down to −12 eV, or −17 for Y 4d, In 5s and In 5p. A shell may have gaps between its marks, so its centre is a mean and needn't be a level. Weight in a distant band can pull a mark far out, and the centre too.", "Densities of states are of both spins, and are converged to about 5%, except beside narrow peaks and in dips. Those at the Fermi level are averaged over about 0.1 eV, so beside a steep edge they take in its tail.", "The rest of the states lies in shells that aren't named, such as most elements' outer s, or in no orbital, as between the atoms. Most metals' empty p shells aren't projected on, so their neighbours' counts and shares take in part of that weight.", "The d shell of Y is wide enough to take in part of the neighbours' states, so its weight in the filled states and at the Fermi level can be too high.", "These states are calculated without spin–orbit coupling, which would split Au 5d, In 5p and Pt 5d."], "values": {"filled_shells": {"Y 4d": {"electrons_per_atom": 2.1, "centre_eV": -2.46, "lower_mark_eV": -5.9, "upper_mark_eV": -0.3}, "Pt 5d": {"electrons_per_atom": 9.0, "centre_eV": -3.51, "lower_mark_eV": -4.2, "upper_mark_eV": -2.4}, "Ag 4d": {"electrons_per_atom": 9.7, "centre_eV": -5.61, "lower_mark_eV": -6.3, "upper_mark_eV": -4.8}, "Au 5d": {"electrons_per_atom": 9.5, "centre_eV": -5.03, "lower_mark_eV": -5.6, "upper_mark_eV": -4.2}, "In 5s": {"electrons_per_atom": 1.2, "centre_eV": -5.96, "lower_mark_eV": -8.0, "upper_mark_eV": -2.1}, "In 5p": {"electrons_per_atom": 2.4, "centre_eV": -2.59, "lower_mark_eV": -6.0, "upper_mark_eV": -0.5}}, "states_at_the_fermi_level_per_eV_per_atom": 0.35, "mean_states_per_eV_per_atom_in_ranges_from_the_fermi_level": {"−1.5 to 0 eV": 0.51, "−0.3 to 0 eV": 0.47, "0 to 0.3 eV": 0.32, "0 to 1.5 eV": 0.45}, "shares_at_the_fermi_level_percent": {"Y 4d": 47, "In 5p": 27, "Pt 5d": 4, "In 5s": 3, "Au 5d": 2, "Ag 4d": 1, "the rest": 17}, "states_at_the_fermi_level_per_eV_per_atom_of_its_element": {"Y 4d": 0.48, "Pt 5d": 0.13, "Ag 4d": 0.036, "Au 5d": 0.056, "In 5s": 0.029, "In 5p": 0.28}}, "structure": {"cell": {"a": 7.791, "c": 3.843}, "sites": [["Y", "3j", 0.3213, 0.0695, 0], ["Pt", "1b", 0, 0, 0.5], ["Ag", "1c", "1/3", "2/3", 0], ["Au", "1f", "2/3", "1/3", 0.5], ["In", "3k", 0.0692, 0.6661, 0.5]], "relaxed_in": "r²SCAN", "starting_structure": "a calculated one from the Open Quantum Materials Database"}, "ground_state": {"method": "r²SCAN", "program": "our DFT code", "energy_above_hull_meV_per_atom": 0, "magnetic_order": "none"}, "notes_on_the_results": {"notes": ["Within 1.5 eV of the Fermi level the density of states, per eV and atom and averaged over about 0.1 eV, is highest (0.87) at the upper end of that range. Within 1.5 eV of the Fermi level it is lowest (0.24) at +0.55 eV."]}, "run_times": {"this_property": ["Our DFT code, r²SCAN single point with density of states (9 atoms, 324 k-points, 1,700-point k-mesh for the density of states): 46 s on 16 vCPUs (AMD EPYC)."]}}